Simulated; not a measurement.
{"material": "amorphous GeZnO₃ on 4H-SiC", "family": "amorphous insulators on GaN and silicon carbide", "design": {"channel": "4H-SiC", "host": "Ge", "guest": "Zn", "share": 0.5, "nitrogen": 0}, "what": "one cell of amorphous GeZnO₃", "formula": "Zn25Ge25O75", "method": "Quenched from the melt with the learned potential PET-MAD, which also gave the vibrations, and relaxed with its cell in r²SCAN (our DFT code). The gap with vibrations is from one snapshot, so its difference from the gap at rest is noisy. A gap is at Γ. It passes over one filled level for every 20 anions, and up to as many empty ones that are spread over fewer than ten atoms. The optical permittivity is from r²SCAN in VASP.", "check_against_measurements": {"summary": "Barriers for holes were compared with 18 photoemission values from three groups, mostly of simple oxides on GaN. A change of insulator within one group's values was 0.63 eV off, against 1.03 eV for predicting no change, but among the metal oxides alone it was hardly better than predicting no change. Barriers for electrons failed the same check (1.6 eV off, no better than no change), and oxynitrides, the interface's own dipole and the other properties are unchecked.", "properties": {"barrier for holes": {"bar": "missed, with an error in a change of 0.63 eV, where 0.5 was allowed and predicting no change gives 1.03", "least_change_taken_as_resolved": "0.65 eV"}}, "failed": {"barrier for electrons": "an error in a change of 1.63 eV, against a bar of 0.50 and 1.60 for predicting no change"}}, "known_limit": "Against 12 measured cases on GaN and SiC, ten of this method's conduction edges were within about 0.8 eV, as often high as low. MgO's was about 3 eV too low, and that of an oxide of Al and Ti 1.5 eV too high. So a change in the barrier for electrons between insulators was no better than predicting none.", "caveats": ["By our own rule, a cell is partly crystallised if its cations' strongest Bragg peak is over half a perfect crystal's. Glassy ones have 0.15 to 0.4 of it, and some lie between.", "The hybrid's gaps of these glasses can miss those of real films by about 2 eV either way. Silica's is 9.9 eV against a measured 8.9 (Afanas'ev and Stesmans, 2000), and MgO's barriers on GaN are 2.3 eV for holes and 0.1 for electrons, against a measured 1.2 and 2.8 (Supardan and colleagues, 2019)."], "quench_ps": 15.3, "partly_crystallised": false, "density_g_cm3": 4.554, "optical_permittivity_zz": 3.191, "gap_ev": {"r2scan": 2.395, "hse06": 3.653, "dielectric_dependent_pbe0": 5.054, "dielectric_dependent_pbe0_with_vibrations": 4.802}, "cations": {"Ge": {"anions_around": 4.12, "median_bond_angstrom": 1.761}, "Zn": {"anions_around": 4.0, "median_bond_angstrom": 1.989}}, "largest_force_left_ev_angstrom": 0.033, "structure_from_learned_potential": {"lattice_angstrom": [[11.951, 0.0, 0.0], [0.0, 11.951, 0.0], [0.0, 0.0, 11.951]], "sites_fractional": [["O", 0.7507, 0.0971, 0.6135], ["O", 0.6697, 0.9252, 0.2326], ["O", 0.7135, 0.7878, 0.0241], ["O", 0.7861, 0.5164, 0.505], ["Ge", 0.1134, 0.7875, 0.5387], ["Zn", 0.5446, 0.6814, 0.3355], ["Ge", 0.7257, 0.2603, 0.3866], ["Ge", 0.6594, 0.4645, 0.2475], ["O", 0.5212, 0.7477, 0.1789], ["O", 0.6171, 0.9158, 0.6482], ["Zn", 0.9259, 0.0789, 0.3684], ["Zn", 0.4751, 0.2526, 0.4589], ["Zn", 0.3746, 0.7846, 0.7344], ["O", 0.318, 0.8471, 0.9832], ["O", 0.248, 0.8244, 0.5939], ["O", 0.1948, 0.0454, 0.2982], ["O", 0.4709, 0.5772, 0.9263], ["Ge", 0.5661, 0.6299, 0.8275], ["Ge", 0.1097, 0.5651, 0.3605], ["Ge", 0.8808, 0.7595, 0.7067], ["O", 0.9926, 0.6622, 0.2866], ["Zn", 0.7141, 0.0751, 0.1794], ["Ge", 0.8692, 0.3215, 0.8671], ["Ge", 0.2462, 0.9291, 0.8827], ["O", 0.1476, 0.6806, 0.4452], ["Ge", 0.8622, 0.6248, 0.2274], ["Zn", 0.5025, 0.6096, 0.0842], ["Ge", 0.6229, 0.8417, 0.1244], ["O", 0.6607, 0.3187, 0.2706], ["O", 0.797, 0.3774, 0.9828], ["O", 0.0956, 0.9, 0.4427], ["O", 0.1514, 0.262, 0.0253], ["O", 0.6315, 0.2534, 0.4983], ["Ge", 0.1795, 0.147, 0.4064], ["O", 0.3524, 0.6194, 0.607], ["Zn", 0.3541, 0.8245, 0.1452], ["O", 0.5241, 0.205, 0.7112], ["O", 0.2134, 0.4789, 0.4284], ["Ge", 0.2831, 0.5099, 0.1515], ["Zn", 0.7335, 0.5568, 0.6484], ["O", 0.5271, 0.34, 0.9123], ["O", 0.5853, 0.1502, 0.1367], ["O", 0.866, 0.9087, 0.6884], ["Ge", 0.3543, 0.4927, 0.3937], ["Ge", 0.0177, 0.2122, 0.0542], ["Zn", 0.2752, 0.9891, 0.6194], ["Zn", 0.084, 0.7202, 0.1517], ["O", 0.8851, 0.5977, 0.7256], ["Zn", 0.8866, 0.4321, 0.1024], ["O", 0.3425, 0.945, 0.7646], ["O", 0.7541, 0.7121, 0.2621], ["O", 0.5443, 0.7469, 0.4879], ["O", 0.5321, 0.007, 0.4397], ["O", 0.2112, 0.0578, 0.9418], ["O", 0.6132, 0.4964, 0.1121], ["O", 0.8098, 0.4848, 0.2508], ["O", 0.2951, 0.4246, 0.0384], ["O", 0.7498, 0.8868, 0.4675], ["Zn", 0.2662, 0.685, 0.9685], ["O", 0.402, 0.1648, 0.3469], ["Zn", 0.332, 0.2591, 0.2285], ["Ge", 0.4836, 0.0691, 0.0786], ["Zn", 0.7969, 0.9072, 0.9437], ["O", 0.6924, 0.5823, 0.8865], ["O", 0.9827, 0.4152, 0.8414], ["O", 0.0351, 0.0858, 0.1255], ["O", 0.286, 0.6775, 0.8117], ["Ge", 0.2644, 0.5698, 0.7164], ["O", 0.4206, 0.9797, 0.1972], ["O", 0.2477, 0.1135, 0.53], ["O", 0.8582, 0.3053, 0.4256], ["O", 0.1554, 0.5461, 0.2171], ["O", 0.5791, 0.5513, 0.7006], ["O", 0.3648, 0.4307, 0.2541], ["Zn", 0.6808, 0.04, 0.4731], ["O", 0.9788, 0.4066, 0.6061], ["O", 0.9707, 0.3073, 0.1589], ["O", 0.1144, 0.6694, 0.0049], ["Zn", 0.041, 0.3101, 0.3092], ["Ge", 0.8992, 0.433, 0.4871], ["O", 0.764, 0.1214, 0.3437], ["O", 0.9367, 0.2051, 0.9318], ["Ge", 0.6568, 0.8109, 0.5525], ["O", 0.002, 0.4601, 0.38], ["O", 0.3408, 0.4495, 0.7482], ["O", 0.1208, 0.5616, 0.7014], ["O", 0.3396, 0.9023, 0.3945], ["Zn", 0.6479, 0.4319, 0.9613], ["Ge", 0.1996, 0.9052, 0.3364], ["Ge", 0.2653, 0.1865, 0.9776], ["O", 0.4829, 0.0876, 0.9221], ["Zn", 0.6764, 0.2325, 0.6682], ["Ge", 0.993, 0.4966, 0.721], ["Ge", 0.4795, 0.2178, 0.8466], ["Ge", 0.9454, 0.97, 0.1327], ["O", 0.5266, 0.7708, 0.8022], ["O", 0.1247, 0.8769, 0.8281], ["O", 0.2045, 0.8162, 0.2225], ["Zn", 0.4552, 0.4821, 0.6271], ["Ge", 0.7412, 0.9817, 0.7016], ["O", 0.0339, 0.1749, 0.4183], ["O", 0.8213, 0.0145, 0.0677], ["Zn", 0.366, 0.7407, 0.4923], ["O", 0.9859, 0.8444, 0.0764], ["O", 0.3428, 0.6401, 0.1135], ["O", 0.5853, 0.53, 0.3482], ["O", 0.7452, 0.7245, 0.639], ["O", 0.2001, 0.2681, 0.3227], ["Ge", 0.4297, 0.0172, 0.3423], ["Zn", 0.8067, 0.6626, 0.9639], ["O", 0.4273, 0.405, 0.4881], ["O", 0.3604, 0.1706, 0.0921], ["O", 0.8904, 0.5967, 0.0841], ["Zn", 0.5468, 0.9279, 0.8655], ["O", 0.5433, 0.9305, 0.033], ["O", 0.3325, 0.249, 0.8637], ["Zn", 0.7935, 0.8553, 0.3182], ["Zn", 0.3841, 0.4312, 0.9059], ["Zn", 0.0405, 0.7844, 0.9243], ["O", 0.701, 0.99, 0.8422], ["O", 0.0024, 0.7504, 0.6209], ["O", 0.7802, 0.3158, 0.7551], ["O", 0.882, 0.7742, 0.8605], ["O", 0.3827, 0.6346, 0.3688], ["O", 0.9202, 0.9498, 0.2777]]}, "structure_after_r2scan": {"lattice_angstrom": [[12.008, -0.058, -0.054], [-0.058, 12.386, 0.042], [-0.054, 0.042, 11.402]], "sites_fractional": [["O", 0.7541, 0.0959, 0.6122], ["O", 0.6684, 0.9218, 0.2233], ["O", 0.6997, 0.787, 0.0136], ["O", 0.7965, 0.532, 0.4892], ["Ge", 0.1194, 0.7794, 0.5447], ["Zn", 0.5442, 0.6765, 0.3337], ["Ge", 0.7218, 0.2613, 0.3708], ["Ge", 0.6619, 0.4707, 0.2468], ["O", 0.5109, 0.7535, 0.1734], ["O", 0.6152, 0.9169, 0.6573], ["Zn", 0.9281, 0.095, 0.36], ["Zn", 0.4703, 0.2417, 0.5056], ["Zn", 0.3678, 0.7646, 0.7426], ["O", 0.3224, 0.8236, 0.9809], ["O", 0.2584, 0.8121, 0.597], ["O", 0.179, 0.0451, 0.2977], ["O", 0.4686, 0.5713, 0.9174], ["Ge", 0.5665, 0.6259, 0.8189], ["Ge", 0.1139, 0.5595, 0.3669], ["Ge", 0.8788, 0.7606, 0.706], ["O", 0.999, 0.6586, 0.2953], ["Zn", 0.7191, 0.0661, 0.1653], ["Ge", 0.8544, 0.3281, 0.8745], ["Ge", 0.2659, 0.923, 0.8867], ["O", 0.1535, 0.6701, 0.4571], ["Ge", 0.865, 0.6262, 0.2367], ["Zn", 0.4959, 0.6126, 0.082], ["Ge", 0.6099, 0.8465, 0.1117], ["O", 0.6593, 0.3287, 0.255], ["O", 0.7875, 0.3817, 0.9971], ["O", 0.101, 0.8893, 0.4481], ["O", 0.1431, 0.2262, 0.9916], ["O", 0.6346, 0.2485, 0.4902], ["Ge", 0.178, 0.1457, 0.4108], ["O", 0.3513, 0.6056, 0.6128], ["Zn", 0.3594, 0.8405, 0.1452], ["O", 0.5148, 0.2209, 0.6831], ["O", 0.2177, 0.4745, 0.4353], ["Ge", 0.2772, 0.4946, 0.1518], ["Zn", 0.7302, 0.566, 0.6324], ["O", 0.5189, 0.3454, 0.8973], ["O", 0.5898, 0.1421, 0.14], ["O", 0.8647, 0.9057, 0.6868], ["Ge", 0.3589, 0.485, 0.4002], ["Ge", 0.0128, 0.2219, 0.0544], ["Zn", 0.2903, 0.9723, 0.6051], ["Zn", 0.0866, 0.7337, 0.163], ["O", 0.8816, 0.6041, 0.7222], ["Zn", 0.8981, 0.4471, 0.0979], ["O", 0.3653, 0.9313, 0.766], ["O", 0.7606, 0.7128, 0.2716], ["O", 0.5376, 0.7518, 0.4863], ["O", 0.5418, 0.0028, 0.4427], ["O", 0.2779, 0.0354, 0.978], ["O", 0.6096, 0.5072, 0.1087], ["O", 0.8121, 0.4899, 0.2522], ["O", 0.2749, 0.4081, 0.0357], ["O", 0.7438, 0.8909, 0.4682], ["Zn", 0.2538, 0.6756, 0.9773], ["O", 0.4103, 0.1668, 0.3649], ["Zn", 0.3496, 0.2608, 0.2395], ["Ge", 0.4849, 0.0753, 0.0682], ["Zn", 0.7963, 0.899, 0.9386], ["O", 0.692, 0.5823, 0.8827], ["O", 0.965, 0.4253, 0.8554], ["O", 0.0047, 0.113, 0.1536], ["O", 0.2607, 0.6673, 0.811], ["Ge", 0.2524, 0.558, 0.7159], ["O", 0.419, 0.991, 0.1964], ["O", 0.2436, 0.1047, 0.5398], ["O", 0.8516, 0.3102, 0.4167], ["O", 0.152, 0.534, 0.2176], ["O", 0.5802, 0.5484, 0.6887], ["O", 0.3674, 0.4244, 0.2555], ["Zn", 0.69, 0.0436, 0.46], ["O", 0.947, 0.4007, 0.6189], ["O", 0.9951, 0.3315, 0.1496], ["O", 0.1016, 0.6825, 0.0089], ["Zn", 0.0567, 0.3172, 0.3124], ["Ge", 0.8923, 0.4327, 0.481], ["O", 0.7665, 0.1289, 0.3294], ["O", 0.9212, 0.213, 0.9346], ["Ge", 0.6488, 0.8174, 0.553], ["O", 0.0083, 0.4559, 0.3862], ["O", 0.3255, 0.4414, 0.7528], ["O", 0.1119, 0.5415, 0.6835], ["O", 0.3393, 0.9267, 0.4107], ["Zn", 0.6415, 0.4347, 0.9564], ["Ge", 0.2046, 0.9134, 0.3418], ["Ge", 0.2737, 0.1767, 0.975], ["O", 0.5006, 0.1035, 0.9076], ["Zn", 0.6823, 0.2304, 0.6576], ["Ge", 0.98, 0.4985, 0.7245], ["Ge", 0.4739, 0.2253, 0.8299], ["Ge", 0.9512, 0.9795, 0.1392], ["O", 0.5235, 0.7589, 0.7911], ["O", 0.136, 0.8986, 0.83], ["O", 0.2191, 0.8172, 0.2335], ["Zn", 0.4507, 0.471, 0.6411], ["Ge", 0.7451, 0.9822, 0.7013], ["O", 0.0358, 0.1838, 0.423], ["O", 0.8284, 0.0035, 0.0602], ["Zn", 0.3654, 0.7211, 0.4967], ["O", 0.0185, 0.8705, 0.0844], ["O", 0.3379, 0.6181, 0.1111], ["O", 0.5903, 0.5326, 0.3541], ["O", 0.7409, 0.7291, 0.637], ["O", 0.2091, 0.2616, 0.3244], ["Ge", 0.4362, 0.0271, 0.3476], ["Zn", 0.8, 0.6654, 0.9651], ["O", 0.4293, 0.3966, 0.4959], ["O", 0.3753, 0.1876, 0.0896], ["O", 0.8915, 0.6063, 0.0856], ["Zn", 0.5396, 0.931, 0.8366], ["O", 0.5303, 0.9356, 0.0181], ["O", 0.3264, 0.2331, 0.846], ["Zn", 0.7931, 0.8565, 0.3147], ["Zn", 0.3791, 0.4307, 0.9135], ["Zn", 0.0467, 0.8022, 0.9221], ["O", 0.7015, 0.9914, 0.8458], ["O", 0.013, 0.7557, 0.6402], ["O", 0.757, 0.3191, 0.7652], ["O", 0.885, 0.7761, 0.8659], ["O", 0.3859, 0.6224, 0.3686], ["O", 0.9167, 0.9564, 0.2879]]}, "run_times": ["r²SCAN and HSE06 on the channel's crystal in our DFT code (8 atoms): 8 s on 16 vCPUs (Intel Xeon).", "melt, quench and vibrations of the glass with PET-MAD, 6 runs (125 atoms): 2,520 to 3,848 s each on 4 vCPUs (AMD EPYC).", "r²SCAN relaxation of the glass in our DFT code, 6 runs (125 atoms): 154 to 912 s each on 16 vCPUs (AMD EPYC, Intel Xeon).", "levels of the glass in our DFT code, once with HSE06 and twice with dielectric-dependent PBE0, 6 runs (125 atoms): 476 to 1,098 s each on 16 vCPUs (AMD EPYC, Intel Xeon).", "melt and quench of the insulator on the channel with PET-MAD, 10 runs (295 atoms): 1,031 to 1,804 s each on 16 vCPUs (AMD EPYC, Intel Xeon).", "r²SCAN relaxation of the stack in our DFT code, 10 runs (391 atoms): 221 to 898 s each on 16 vCPUs (AMD EPYC, Intel Xeon)."]}